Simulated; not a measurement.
{"series": "Responses to fields and strains: GaN with n Zn on cation sites and n Hf on cation sites, in a cell of 48 formula units, as a film at -2% strain", "what_changes": "the number n", "about": "These values are gathered from the members' own records, and the series may have further members that aren't given here. A pair of members is compared in the methods that have both. The methods disagree on it if two put it in opposite orders, each by more than any stated margin, and it's otherwise too close to tell if one is within that margin. Signs are counted likewise. A percentage is null where the mean size is within the margin. Agreement between methods doesn't show that they're right.", "quantities": [{"quantity": "the wurtzite phase's static permittivity along c", "methods_and_checks": ["DFT, for one domain at 0 K, from structures that the learned potential PET-MAD proposed. Each functional has its own relaxations. Against measurements, the static permittivity of stress-free cells in r²SCAN+rVV10 had errors of +0 to +1% (2 values) in GaN."], "members": [{"member": "n = 0 (Ga48N48)", "r²SCAN+rVV10": 10.3, "r²SCAN": 10.4, "PBEsol": 10.91, "LDA": 10.45}, {"member": "n = 4 (Ga40Zn4Hf4N48)", "r²SCAN+rVV10": 11.6, "r²SCAN": 11.7, "PBEsol": 12.29, "LDA": 11.81}, {"member": "n = 8 (Ga32Zn8Hf8N48)", "r²SCAN+rVV10": 12.15, "r²SCAN": 12.22, "PBEsol": 12.9, "LDA": 12.48}], "agreement": {"margin": 0.05, "all methods": {"on_each_member's_sign": {"agree": 3, "disagree": 0}, "on_each_pair's_order": {"agree": 3, "disagree": 0}}, "r²SCAN against r²SCAN+rVV10": {"on_each_member's_sign": {"agree": 3, "disagree": 0}, "on_each_pair's_order": {"agree": 3, "disagree": 0}, "mean_difference": 0.09, "mean_absolute_difference_as_percent_of_the_mean_size": 0.8, "mean_absolute_difference_in_changes_between_members_as_percent_of_their_mean_size": 1.6}, "PBEsol against r²SCAN+rVV10": {"on_each_member's_sign": {"agree": 3, "disagree": 0}, "on_each_pair's_order": {"agree": 3, "disagree": 0}, "mean_difference": 0.683, "mean_absolute_difference_as_percent_of_the_mean_size": 6.0, "mean_absolute_difference_in_changes_between_members_as_percent_of_their_mean_size": 7.6}, "LDA against r²SCAN+rVV10": {"on_each_member's_sign": {"agree": 3, "disagree": 0}, "on_each_pair's_order": {"agree": 3, "disagree": 0}, "mean_difference": 0.23, "mean_absolute_difference_as_percent_of_the_mean_size": 2.0, "mean_absolute_difference_in_changes_between_members_as_percent_of_their_mean_size": 9.7}}}, {"quantity": "the wurtzite phase's e33, in C/m²", "methods_and_checks": ["DFT, for one domain at 0 K, from structures that the learned potential PET-MAD proposed. Each functional has its own relaxations. This quantity wasn't checked against measurements in GaN."], "members": [{"member": "n = 0 (Ga48N48)", "r²SCAN+rVV10": 0.59, "r²SCAN": 0.52, "PBEsol": 0.55, "LDA": 0.62}, {"member": "n = 4 (Ga40Zn4Hf4N48)", "r²SCAN+rVV10": 0.8, "r²SCAN": 0.72, "PBEsol": 0.75, "LDA": 0.82}, {"member": "n = 8 (Ga32Zn8Hf8N48)", "r²SCAN+rVV10": 0.97, "r²SCAN": 0.86, "PBEsol": 0.91, "LDA": 1.01}], "agreement": {"margin": 0.015, "all methods": {"on_each_member's_sign": {"agree": 3, "disagree": 0}, "on_each_pair's_order": {"agree": 3, "disagree": 0}}, "r²SCAN against r²SCAN+rVV10": {"on_each_member's_sign": {"agree": 3, "disagree": 0}, "on_each_pair's_order": {"agree": 3, "disagree": 0}, "mean_difference": -0.0867, "mean_absolute_difference_as_percent_of_the_mean_size": 11.0, "mean_absolute_difference_in_changes_between_members_as_percent_of_their_mean_size": 10.5}, "PBEsol against r²SCAN+rVV10": {"on_each_member's_sign": {"agree": 3, "disagree": 0}, "on_each_pair's_order": {"agree": 3, "disagree": 0}, "mean_difference": -0.05, "mean_absolute_difference_as_percent_of_the_mean_size": 6.4, "mean_absolute_difference_in_changes_between_members_as_percent_of_their_mean_size": 5.3}, "LDA against r²SCAN+rVV10": {"on_each_member's_sign": {"agree": 3, "disagree": 0}, "on_each_pair's_order": {"agree": 3, "disagree": 0}, "mean_difference": 0.03, "mean_absolute_difference_as_percent_of_the_mean_size": 3.8, "mean_absolute_difference_in_changes_between_members_as_percent_of_their_mean_size": 5.3}}}, {"quantity": "the wurtzite phase's d33 with its plane clamped, in pm/V", "methods_and_checks": ["DFT, for one domain at 0 K, from structures that the learned potential PET-MAD proposed. Each functional has its own relaxations. This quantity wasn't checked against measurements in GaN."], "members": [{"member": "n = 0 (Ga48N48)", "r²SCAN+rVV10": 1.31, "r²SCAN": 1.17, "PBEsol": 1.29, "LDA": 1.35}, {"member": "n = 4 (Ga40Zn4Hf4N48)", "r²SCAN+rVV10": 2.11, "r²SCAN": 1.93, "PBEsol": 2.07, "LDA": 2.12}, {"member": "n = 8 (Ga32Zn8Hf8N48)", "r²SCAN+rVV10": 2.99, "r²SCAN": 2.68, "PBEsol": 2.95, "LDA": 3.09}], "agreement": {"margin": 0.05, "all methods": {"on_each_member's_sign": {"agree": 3, "disagree": 0}, "on_each_pair's_order": {"agree": 3, "disagree": 0}}, "r²SCAN against r²SCAN+rVV10": {"on_each_member's_sign": {"agree": 3, "disagree": 0}, "on_each_pair's_order": {"agree": 3, "disagree": 0}, "mean_difference": -0.21, "mean_absolute_difference_as_percent_of_the_mean_size": 9.8, "mean_absolute_difference_in_changes_between_members_as_percent_of_their_mean_size": 10.1}, "PBEsol against r²SCAN+rVV10": {"on_each_member's_sign": {"agree": 3, "disagree": 0}, "on_each_pair's_order": {"agree": 3, "disagree": 0}, "mean_difference": -0.0333, "mean_absolute_difference_as_percent_of_the_mean_size": 1.6, "mean_absolute_difference_in_changes_between_members_as_percent_of_their_mean_size": 1.2}, "LDA against r²SCAN+rVV10": {"on_each_member's_sign": {"agree": 3, "disagree": 0}, "on_each_pair's_order": {"agree": 3, "disagree": 0}, "mean_difference": 0.05, "mean_absolute_difference_as_percent_of_the_mean_size": 2.3, "mean_absolute_difference_in_changes_between_members_as_percent_of_their_mean_size": 5.4}}}, {"quantity": "the wurtzite phase's thickness coupling kt², in %", "methods_and_checks": ["DFT, for one domain at 0 K, from structures that the learned potential PET-MAD proposed. Each functional has its own relaxations. This quantity wasn't checked against measurements in GaN."], "members": [{"member": "n = 0 (Ga48N48)", "r²SCAN+rVV10": 0.8, "r²SCAN": 0.7, "PBEsol": 0.7, "LDA": 0.9}, {"member": "n = 4 (Ga40Zn4Hf4N48)", "r²SCAN+rVV10": 1.6, "r²SCAN": 1.3, "PBEsol": 1.4, "LDA": 1.6}, {"member": "n = 8 (Ga32Zn8Hf8N48)", "r²SCAN+rVV10": 2.6, "r²SCAN": 2.1, "PBEsol": 2.3, "LDA": 2.8}], "agreement": {"margin": 0.15, "all methods": {"on_each_member's_sign": {"agree": 3, "disagree": 0}, "on_each_pair's_order": {"agree": 3, "disagree": 0}}, "r²SCAN against r²SCAN+rVV10": {"on_each_member's_sign": {"agree": 3, "disagree": 0}, "on_each_pair's_order": {"agree": 3, "disagree": 0}, "mean_difference": -0.3, "mean_absolute_difference_as_percent_of_the_mean_size": 18.0, "mean_absolute_difference_in_changes_between_members_as_percent_of_their_mean_size": 22.2}, "PBEsol against r²SCAN+rVV10": {"on_each_member's_sign": {"agree": 3, "disagree": 0}, "on_each_pair's_order": {"agree": 3, "disagree": 0}, "mean_difference": -0.2, "mean_absolute_difference_as_percent_of_the_mean_size": 12.0, "mean_absolute_difference_in_changes_between_members_as_percent_of_their_mean_size": 11.1}, "LDA against r²SCAN+rVV10": {"on_each_member's_sign": {"agree": 3, "disagree": 0}, "on_each_pair's_order": {"agree": 3, "disagree": 0}, "mean_difference": 0.1, "mean_absolute_difference_as_percent_of_the_mean_size": 6.0, "mean_absolute_difference_in_changes_between_members_as_percent_of_their_mean_size": 11.1}}}, {"quantity": "the wurtzite phase's C33, in GPa", "methods_and_checks": ["DFT, for one domain at 0 K, from structures that the learned potential PET-MAD proposed. Each functional has its own relaxations. Against measurements, the stiffness of stress-free cells in r²SCAN+rVV10 had errors of −2 to +5% (5 values) in GaN."], "members": [{"member": "n = 0 (Ga48N48)", "r²SCAN+rVV10": 449.0, "r²SCAN": 443.0, "PBEsol": 425.0, "LDA": 455.0}, {"member": "n = 4 (Ga40Zn4Hf4N48)", "r²SCAN+rVV10": 379.0, "r²SCAN": 375.0, "PBEsol": 360.0, "LDA": 385.0}, {"member": "n = 8 (Ga32Zn8Hf8N48)", "r²SCAN+rVV10": 324.0, "r²SCAN": 322.0, "PBEsol": 309.0, "LDA": 328.0}], "agreement": {"margin": 1.5, "all methods": {"on_each_member's_sign": {"agree": 3, "disagree": 0}, "on_each_pair's_order": {"agree": 3, "disagree": 0}}, "r²SCAN against r²SCAN+rVV10": {"on_each_member's_sign": {"agree": 3, "disagree": 0}, "on_each_pair's_order": {"agree": 3, "disagree": 0}, "mean_difference": -4.0, "mean_absolute_difference_as_percent_of_the_mean_size": 1.0, "mean_absolute_difference_in_changes_between_members_as_percent_of_their_mean_size": 3.2}, "PBEsol against r²SCAN+rVV10": {"on_each_member's_sign": {"agree": 3, "disagree": 0}, "on_each_pair's_order": {"agree": 3, "disagree": 0}, "mean_difference": -19.3, "mean_absolute_difference_as_percent_of_the_mean_size": 5.0, "mean_absolute_difference_in_changes_between_members_as_percent_of_their_mean_size": 7.2}, "LDA against r²SCAN+rVV10": {"on_each_member's_sign": {"agree": 3, "disagree": 0}, "on_each_pair's_order": {"agree": 3, "disagree": 0}, "mean_difference": 5.33, "mean_absolute_difference_as_percent_of_the_mean_size": 1.4, "mean_absolute_difference_in_changes_between_members_as_percent_of_their_mean_size": 1.6}}}]}